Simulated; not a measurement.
{"formula": "Li2Mg2P3O9N", "space_group": "P2_13", "property": "point defect", "of": {"defect": "P vacancy"}, "method": {"name": "HSE06 supercell at one k-point, with the atoms held where r²SCAN left them after a search in PBEsol, and corrected for its size", "program": "VASP 6.6.1, with our DFT code for the band gap and the permittivities, and pydefect 0.10.1 for the correction"}, "notes": ["At the higher charges, the vacancy's holes can bond the anions around it in many ways. So further starting structures brought those anions together, or moved one towards the empty site. The most promising new structures, if any, were also relaxed in r²SCAN, and count where it finds them clearly lower. A still lower one isn't ruled out.", "The remaining notes are on the crystal's structure and ground state.", "The gap in r²SCAN is typically 20 to 30% too narrow, by our tests."], "caution": "Some of these results are doubtful; see the notes after them.", "structure": {"cell": {"a": 9.107}, "sites": [["Li", "4a", 0.0583, 0.0583, 0.0583], ["Li", "4a", 0.8345, 0.8345, 0.8345], ["Mg", "4a", 0.4018, 0.4018, 0.4018], ["Mg", "4a", 0.5806, 0.5806, 0.5806], ["P", "12b", 0.092, 0.2665, 0.347], ["O", "12b", -0.005, 0.6342, 0.1019], ["O", "12b", 0.0094, 0.8861, 0.2099], ["O", "12b", 0.0389, 0.7999, 0.8233], ["N", "4a", 0.2025, 0.2025, 0.2025]], "relaxed_in": "r²SCAN", "starting_structure": "a calculated one from the Open Quantum Materials Database"}, "values": {"host_band_gap_eV": 7.46, "stable_charges": null, "transition_levels": [{"charges": "+3/+1", "above_valence_band_eV": 2.45, "below_conduction_band_eV": 5.01}, {"charges": "+1/-2", "above_valence_band_eV": null, "below_conduction_band_eV": null}, {"charges": "-2/-3", "above_valence_band_eV": 4.18, "below_conduction_band_eV": 3.28}]}, "ground_state": {"method": "r²SCAN", "program": "our DFT code", "energy_above_hull_meV_per_atom": 1, "magnetic_order": "none"}, "notes_on_the_results": {"notes": ["Charges from +3 to −3 were calculated, in a supercell of 68 atoms whose images lie 9.1 Å apart. There, at one mean-value k-point, away from Γ, VASP relaxed 63 defect structures with PBEsol, and then, with r²SCAN, the best at each charge that the defect held. A relaxation stops, often at its first step in the second functional, once it is predicted to gain under 4 meV more in the first or 8 meV in the second, and that gain is counted. One that runs out of steps may have up to 50 meV left. The size correction (after Kumagai and Oba) uses a static permittivity of 6.3.", "VASP then ran HSE06 on seven of the defect's structures and on the perfect cell, with the atoms held. Those are the states that were stable in r²SCAN or might become so, and the hybrid hasn't tested any other charge. The valence-band top is the perfect cell's highest level, moved by r²SCAN's step from its k-point to the true top, and the gap of 7.5 eV is HSE06's by our DFT code.", "The study in r²SCAN has these doubts. The closed shell at a charge of −1 came out unstable beside a stable open one, from whose structure it wasn't started. So a lower form or spin of it may have been missed, and its energy and levels aren't settled. That charge may be the lowest in mid-gap, so the energy there isn't settled. The hybrid ran only on its structures, so a level beside a charge of −1 isn't settled here either.", "A hybrid can put a charge's structures and spins in another order than r²SCAN does, and tends to favour bonds between anions. So any other one that r²SCAN had relaxed was to be repeated too, if by r²SCAN's differences of energy it would come within 0.2 eV of being stable in HSE06, or within 0.8 eV where it has more such bonds than r²SCAN's choice. None came so near.", "As the Fermi level rises through the gap, the defect's charge seems to go from +3 to +1, then −2, then −3. (+3/+1) lies 2.45 eV above the valence-band top and 5.01 eV below the conduction-band bottom. It takes more than one electron at once (negative U), and there the charge +2 lies 0.25 eV higher. (+1/−2) isn't settled, and came out 3.26 eV above the valence-band top and 4.20 eV below the conduction-band bottom. It takes more than one electron at once (negative U), and there the charge 0 lies 0.53 eV higher and −1 lies 0.26 eV higher. (−2/−3) lies 4.18 eV above the valence-band top and 3.28 eV below the conduction-band bottom.", "At a charge of −3, one Li atom nearby moves 1.9 Å towards the site, and then has 4 O at 1.83 to 2.08 Å, while one other Li atom moves 1.2 Å towards the site, and 4 atoms have between them formed 1 O–O bond of 1.52 Å and 1 O–P bond of 1.57 Å. At a charge of −2, with one unpaired electron and 98% of the atoms' spin on two O, one O atom nearby moves 1.3 Å, and then has 1 O at 1.33 Å, while 2 other O atoms move 0.7 Å, and 4 atoms have between them formed 1 O–O bond of 1.33 Å and 1 O–P bond of 1.55 Å. At a charge of +1, one N atom nearby moves 2.5 Å, into the empty site, and then has 3 O at 1.25 Å. At a charge of +3, one N atom nearby moves 2.2 Å, into the empty site, and then has 3 O at 1.26 Å, and 8 atoms have between them formed 3 N–O bonds of 1.26 Å and 2 O–P bonds of 1.75 Å.", "At a charge of −1, HSE06 leaves a force of 0.8 eV/Å, net of any in the perfect cell, on an atom of a localised state that misses being stable by 0.26 eV, so that state might gain up to some tenths of an eV by relaxing.", "Where this defect's charge is +3, +2, −1, −2 or −3, an atom has left its site, or a carrier lies some way off, so the defect has no clear centre. The size correction's point charge is then put at whichever of several places, among the defect's parts, makes the correction largest. One point charge describes so extended a defect only roughly, so those energies and their levels are less sure.", "At a charge of +1 and +3 it has in effect become N on P's site beside a vacancy of N. No barrier to that change was calculated, so a plain vacancy may persist, with other levels. Only the nearest neighbours are listed, so longer bonds may be left out.", "HSE06 often makes so wide a gap too narrow, by a few tenths of an eV or, in the widest, by over 2 eV, so levels may lie further from one edge or both than is given, and one just inside the true gap may be missed.", "Any figure here that rests on the energy at a charge of −1 may be only rough. The size correction takes the defect for one point charge, which fits at least one of its states there poorly."], "on_the_method": {"known_error": "This sort of defect wasn't checked systematically, but donors' levels deeper than 0.1 eV were 0.3 eV from measured ones on average, and anion vacancies' 0.5 eV."}}, "run_times": {"this_property": ["Our DFT code, r²SCAN single point (68 atoms, 3×3×3 k-mesh): 12 s on 16 vCPUs (Intel Xeon).", "Our DFT code, HSE06 single point with band energies (68 atoms, 2×2×2 k-mesh, bands at 1 k-point): 4.1 min on 16 vCPUs (Intel Xeon).", "Our DFT code, r²SCAN single point with band energies (68 atoms, 32 k-points, bands at 4 k-points): 18 s on 16 vCPUs (Intel Xeon).", "Our DFT code, r²SCAN DFPT Γ-point phonons, permittivity and Born charges with their ground state (68 atoms, 3×3×3 k-mesh, further k-points of its own for the field's response): 9.4 min on 16 vCPUs (Intel Xeon).", "pydefect, finite-size charge corrections, 76 runs: 2 to 3 s each on 4 vCPUs, summing to 2.9 min.", "Its runs, timed or not, include those on the perfect crystal, and the semilocal search for the defect's structures."]}}